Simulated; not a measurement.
{"fragment": "CHNH2", "formula": "CH3N", "face": "CoAl(110)", "about": "Part of a network of reactions for the thermal atomic layer deposition of CoAl on itself. The slab was cut from the crystal at rev-vdW-DF2's lattice (a = 2.839 Å), and is 6.2 Å thick, with its lowest 50% of atoms held and Al and Co outermost. It's the face that NiAl and RhAl have lowest in rev-vdW-DF2, and its surface energy is 5% above that of CoAl's own lowest, (210), at the middle of the film's range of chemical potentials. In rev-vdW-DF2's tests of this slab with Cl, CO and an adatom, a finer k-mesh than the energies' moved an energy of adsorption by up to 0.02 eV (0.8%), a wider cell (where the site was the same) by 0.006 eV (0.3%), and more held layers by 0.04 eV (1.9%), where the percentages are of those energies' mean size. The clean slab has no moment in rev-vdW-DF2, but r²SCAN+rVV10 has a magnetic state that is 41 meV an atom lower, which isn't used.", "method": "Plane-wave PAW DFT. rev-vdW-DF2 made the structures and vibrations, from starts that learned potentials proposed, and r²SCAN+rVV10, optB88-vdW and RPBE are single points on those structures. optB88-vdW is close kin to rev-vdW-DF2, so their agreement shows little, and RPBE has no dispersion, so it binds large fragments too weakly. A star marks what is adsorbed. Each fragment is alone in its cell on a clean face, where a film that grows is crowded and rough. Energies are electronic, with no zero-point energy unless they say so. The slab is Al32Co32, with its lowest 32 atoms held, in a cell of 0.91 nm² by 22.5 Å, with a dipole correction. Its k-mesh is 2×2 shifted for structures and 3×3 shifted for energies, which are extrapolated from a Gaussian smearing of 0.2 eV. Each energy had a search for lower electronic states. rev-vdW-DF2's also tested for a magnet, and the other methods have spin only where it found one. Free molecules and solids were relaxed in rev-vdW-DF2 too, in cells and meshes of their own, and each method has one cutoff for them and the slab. Atoms count as bonded within 1.22 times the sum of their covalent radii plus 0.1 Å, and hollows of different stacking aren't told apart. Wavenumbers are with the slab held still, so by the reduced mass the stretch of a bond to one of its atoms is too low, by up to about half where that atom is much the lighter.", "search": "The learned potential PET-MAD relaxed 40 starts, which were made by docking it at random sites. It then tried 16 changes to the lowest. Another learned potential relaxed 96 more starts. DFT relaxed 5 of the proposed structures.", "known_errors": ["Against 9 binding energies of H, O and small molecules on Ru, Rh and Ir, derived from measurements, the mean absolute error was 0.33 eV (29% of the mean size) in rev-vdW-DF2, 0.49 (43%) in r²SCAN+rVV10, 0.33 (29%) in optB88-vdW and 0.29 (25%) in RPBE. In rev-vdW-DF2, all of them were too strong. RPBE's error is mostly that of NH₃ and two alkanes, which it binds too weakly or not at all. In rev-vdW-DF2, 7 differences between them of over 0.2 eV (0.61 on average) were 25% off, and 100% had the right sign. So rev-vdW-DF2 missed our pass mark (0.2 eV and 25%, with differences under 50% off and 85% right in sign). Trends between faces are barely tested. No measured case had a halogen, a precursor or a large ligand, or was on Mo or a compound.", "A random 75 early fragments were searched again, about three times as hard and from another seed. In rev-vdW-DF2 that found a state over 0.1 eV lower (3% of a mean formation energy) in 6 of them, by at most 0.8 eV. The larger ones among them had had about 50 to 65 starts on PET-MAD, where later ones have 112."], "first_starts_that_became_something_else_on_PET-MAD": {"CNH2* + H*": 5}, "formation_energy_eV": {"reaction": "CH4(g) + NH3(g) → CHNH2* + 2 H2(g)", "rev-vdW-DF2": 0.87, "r²SCAN+rVV10": 0.84, "optB88-vdW": 0.96, "RPBE": 1.71, "range": "0.87 eV, 79% of their mean size (0.12 eV without RPBE)", "signs": "agree"}, "in_rev-vdW-DF2": {"bonded": "C to 1 Al and 2 Co; N to 1 Co", "bonds_to_the_slab_Å": {"C1–Co(s)": [1.9, 2.08], "C1–Al(s)": [2.23], "N3–Co(s)": [2.0]}, "own_bonds_Å": {"C1–H2": 1.12, "C1–N3": 1.44, "N3–H4": 1.02, "N3–H5": 1.03}, "bader_charge_e": -0.56, "bader_charges_e": {"C1": -0.28, "H2": -0.0, "N3": -1.04, "H4": 0.38, "H5": 0.38}, "work_function_eV": {"clean": 5.0, "with_it": 4.15}, "d_band_centre_of_the_bonded_atoms_when_clean_eV": -0.72, "largest_move_of_a_slab_atom_Å": 0.24, "wavenumbers_cm-1": "171 227 306 377 499 678 742 851 1040 1054 1285 1581 2782 3288 3385", "poses_and_their_eV_above_it_on_the_structures_mesh": [["C to 1 Al and 2 Co; N to 1 Al", -0.02], ["C to 1 Al and 2 Co; N to 1 Co", 0.0], ["C to 1 Co", 0.03], ["C to 1 Al and 2 Co; H to 1 Co; N to 1 Co", 0.24]], "structure_Å": "C1 0.00 0.00 1.36; H2 0.69 -0.63 1.97; N3 -0.01 1.32 1.93; H4 0.70 1.53 2.64; H5 -0.92 1.71 2.20; Al(s) 1.47 -0.81 -0.10; Co(s) 0.53 1.48 0.01; Co(s) -1.07 -0.63 -0.07"}, "doubts": ["Some of these results are doubtful; see the notes after them."], "notes_on_the_results": {"doubts": ["In DFT 1 of its 5 starts didn't stay whole, and the lowest of those became CNH2* + H*, so this minimum may be a high and short-lived one, whose energy is no guide to how strongly the face binds it."]}, "run_times": ["a search for a fragment's poses with the learned potential PET-MAD (69 atoms): 177 s on 16 vCPUs (AMD EPYC).", "relaxations with a learned potential, and not DFT (69 atoms): 8 s on one shared H100.", "rev-vdW-DF2 relaxation of a slab, 6 runs (64 to 69 atoms): 17 to 112 s each on 16 vCPUs (AMD EPYC).", "rev-vdW-DF2 single point on a slab, with a search for lower electronic states, 4 runs (64 to 69 atoms): 11 to 432 s each on 16 vCPUs (AMD EPYC).", "r²SCAN+rVV10 single point on a slab, with a search for lower electronic states, 2 runs (64 to 69 atoms): 62 to 123 s each on 16 vCPUs (AMD EPYC).", "optB88-vdW single point on a slab, with a search for lower electronic states, 2 runs (64 to 69 atoms): 23 to 52 s each on 16 vCPUs (AMD EPYC).", "RPBE single point on a slab, with a search for lower electronic states, 2 runs (64 to 69 atoms): 15 to 31 s each on 16 vCPUs (AMD EPYC).", "rev-vdW-DF2 force constants of an adsorbate by finite differences in the DFT code (69 atoms): 353 s on 16 vCPUs (AMD EPYC)."]}